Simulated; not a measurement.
{"formula": "Mn3Pd12Sn", "space_group": "P4/mmm", "property": "magnetocrystalline anisotropy and orbital moments", "method": {"name": "r²SCAN with spin–orbit coupling, in the projected form, by second variation, summed by tetrahedra", "program": "dft", "known_error": "On 20 ferromagnetic metals in our tests, given their measured structures and orders, it had the measured easy direction for 16 and the anisotropy constant within a factor of two for 10, but another order can reverse its sign. r²SCAN has no unique form for spins that can tilt. On 60 random magnets with small cells, in the DFT code but with smearing, older PAW data and coarser k-meshes, the spin–orbit part in its multicollinear form, which we trust less, differed from the projected form's by a median of 21%, and had the other sign for 6. In the projected form, second variation came within 10% of self-consistent runs for 56 of the 58 of those that had both."}, "notes": ["The anisotropy is for 0 K, and includes the dipolar energy. We haven't tested the orbital moments against measurements.", "An element's sites are numbered as they come in the structure.", "The remaining notes are on the crystal's structure and ground state.", "r²SCAN can give a metal moments that are too large, or that the real one lacks, and can choose the wrong order."], "structure": {"cell": {"a": 3.933, "c": 15.67}, "sites": [["Mn", "1a", 0, 0, 0], ["Mn", "2g", 0, 0, 0.2467], ["Pd", "1c", 0.5, 0.5, 0], ["Pd", "1d", 0.5, 0.5, 0.5], ["Pd", "2h", 0.5, 0.5, 0.2466], ["Pd", "4i", 0, 0.5, 0.1231], ["Pd", "4i", 0, 0.5, 0.3705], ["Sn", "1b", 0, 0, 0.5]], "relaxed_in": "r²SCAN", "starting_structure": "a calculated one from the Alexandria database"}, "values": {"anisotropy_constant_MJ_per_m3": -0.2, "anisotropy_energy_meV_per_magnetic_atom": -0.1, "easy_plane_at_right_angles_to": "c", "direction_is_clear_of_the_k_point_error": true, "field_that_turns_it_out_of_the_plane_T": 0.71, "spin_magnetisation_T": 0.71, "orbital_moments_μB": {"spins along c": {"Mn1": 0.012, "Mn2": 0.013, "Pd1": 0.024, "Pd2": -0.002, "Pd3": 0.014, "Pd4": 0.022, "Pd5": 0.009}, "spins along [110]": {"Mn1": 0.012, "Mn2": 0.014, "Pd1": 0.028, "Pd2": 0.002, "Pd3": 0.016, "Pd4": 0.02, "Pd5": 0.005}}}, "ground_state": {"method": "r²SCAN", "program": "dft", "energy_above_hull_meV_per_atom": 10, "magnetic_order": "ferromagnetic"}, "notes_on_the_results": {"notes": ["Spin–orbit coupling is added to the collinear state by second variation. In r²SCAN the spin moments within atomic spheres are Mn1 4.18, Mn2 4.19, Pd1 0.30, Pd3 0.21, Pd4 0.26, Pd5 0.11 μB.", "The spins lie in the plane at right angles to c. Along c they cost 0.101 meV per magnetic atom more, so K = −0.201 MJ/m³, to within about 0.060 from the k-points and how they are summed.", "In meV per magnetic atom, the energy along [110] less that along c is made of −0.0230 from spin–orbit coupling in second variation with smearing, −0.0452 from removing the smearing and −0.0333 from the dipolar fields between the atoms (without a sample's shape). Half the change in each element's spin–orbit energy is Mn +0.0099, Pd −0.0332, Sn +0.0000. That splits what two elements cause together equally between them, and would add up to the first part if second order were exact. The shares leave out what removing the smearing adds, so they are at best a rough guide to which element causes the anisotropy.", "Orbital moments are means over a site's atoms, projected on orthogonalised (Löwdin) atomic orbitals, in second variation, and positive where parallel to the atom's spin.", "As a magnet it has no easy axis, and so no magnetic hardness.", "The dipolar part is summed over the spin density of the run without spin–orbit coupling. It leaves out each atom's field on itself, taking an atom to be all the points that lie nearest to it.", "In its projected form, r²SCAN sees the spin density only along the direction that is being tested, so a tilt of the spins away from that direction has no exchange field.", "The finest k-mesh has 1,600 points. The directions' energies are summed on it by tetrahedra, which have no smearing but converge more slowly with the k-mesh. The density, the spin and orbital moments and the elements' shares have a Gaussian smearing of 0.1 eV. The PAW data and the cutoff, of 528 eV, are the defaults of the DFT code."]}, "run_times": {"this_property": ["r²SCAN single point (16 atoms, 200 k-points, spin-polarised): 62 s on 8 vCPUs (Intel Xeon).", "NumPy and SciPy, dipolar sum over the spin density: 13 s on 8 vCPUs (Intel Xeon).", "r²SCAN single point with force-theorem magnetic anisotropy, continued from the converged state (16 atoms, 200 k-points, 1,600-point k-mesh for the non-self-consistent bands, spin-polarised): 9.7 min on 8 vCPUs (Intel Xeon).", "Together these used 87 vCPU-minutes."]}}